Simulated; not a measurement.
{"formula": "YAlTe3", "space_group": "Ama2", "property": "piezoelectric response", "method": {"name": "r²SCAN+rVV10, from the Berry phases and stresses of strained cells, the Born charges and the vibrations at Γ, at 0 K, with the response to a field in r²SCAN", "program": "dft", "known_error": "In our tests of r²SCAN on three crystals like wurtzite, d₃₃ was 2 to 20% from the measured one, and a soft crystal's coefficients, or those whose electrons' and atoms' parts largely cancel, can be much further off."}, "notes": ["The coefficients are the independent ones of one domain, in Voigt's notation, with x along a and y in the plane of a and b. e is for a held strain, and d for a free crystal. Both change sign in the inverted crystal.", "The values leave out spin–orbit coupling.", "The remaining notes are on the crystal's structure and ground state.", "The gap in r²SCAN+rVV10 is typically 20 to 30% too narrow, by our tests.", "With spin–orbit coupling a gap in r²SCAN+rVV10 is usually too narrow, so it needn't be nearer the real one than the gap without."], "caution": "Some of these results are doubtful; see the notes after them.", "values": {"largest_longitudinal_e_C_per_m2": null, "largest_longitudinal_d_pC_per_N": null, "largest_shear_d_pC_per_N": null, "size_of_hydrostatic_d_pC_per_N": null, "largest_longitudinal_g_mV_m_per_N": null, "largest_thickness_coupling_k2_percent": null, "largest_shear_thickness_coupling_k2_percent": null, "largest_clamped_film_e31f_C_per_m2": null, "largest_harvesting_figure_GPa": null, "e_C_per_m2": null, "d_pC_per_N": null}, "structure": {"cell": {"a": 4.271, "b": 23.837, "c": 7.096}, "sites": [["Y", "4b", 0.25, 0.1685, 0], ["Al", "4b", 0.25, 0.3772, 0.0767], ["Te", "4b", 0.25, 0.0705, 0.7181], ["Te", "4b", 0.25, 0.2771, 0.24], ["Te", "4b", 0.25, 0.393, 0.7169]], "relaxed_in": "r²SCAN+rVV10", "starting_structure": "a calculated one from the Alexandria database"}, "ground_state": {"method": "r²SCAN+rVV10", "program": "dft", "energy_above_hull_meV_per_atom": 38, "magnetic_order": "none"}, "notes_on_the_results": {"notes": ["No reliable coefficients were found. With the atoms free, the lowest eigenvalue of the elastic constants, which counts a shear's constant twice, is −10.9 GPa, and still −3.4 GPa with the vibrations and strains stiffened by their likely error, so in this method the structure is mechanically unstable. The lowest eigenvalue belongs to the strain ε₄, with x along a and y in the plane of a and b. What the strained cells gave in r²SCAN+rVV10 follows. Those numbers are for a cell that is held in this shape, and don't count as results. Elastic constants, with the atoms free and no field: C₁₁ = 63.3, C₁₂ = 9.8, C₁₃ = 13.8, C₂₂ = 20.1, C₂₃ = 4.5, C₃₃ = 53.7, C₄₄ = −5.4, C₅₅ = 18.3 and C₆₆ = 10.6 GPa. Piezoelectric stress coefficients, with x along a and y in the plane of a and b: e₁₅ = 0.05, e₂₄ = 0.01, e₃₁ = −0.02, e₃₂ = 0.01 and e₃₃ = 0.02 C/m²."]}, "run_times": {"this_property": ["r²SCAN+rVV10 finite-difference Γ-point phonons with their ground state (10 atoms, 60 k-points): 89 s on 16 vCPUs (AMD EPYC).", "r²SCAN DFPT permittivity and Born charges with their ground state (10 atoms, 60 k-points, 180-point k-mesh for the density and further k-points of its own for the field's response): 84 s on 16 vCPUs (AMD EPYC).", "r²SCAN+rVV10 single point with Berry-phase polarisation, 7 runs (10 atoms, 200 k-points): 11 to 18 s each on 16 vCPUs (AMD EPYC), summing to 1.9 min.", "Together these used 76 vCPU-minutes."]}}